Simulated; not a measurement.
{"formula": "NbNi7Pt4", "space_group": "P-1", "property": "orbital make-up of the electronic states", "method": {"name": "r²SCAN, with Löwdin's projections of the states", "program": "our DFT code", "known_error": "In our tests on 61 crystals, our DFT code and VASP agreed within 0.05 eV on a centre and 1 point on a share nine times in ten, but another choice of orbitals often changes a share by 10 to 60% of itself, and typically moves a centre by 0.1 eV, or by 0.3 for an early metal's d and 0.7 for a metal's p."}, "notes": ["Our DFT code projects the states on free atoms' orbitals, made orthogonal by Löwdin's method, and our own script averages over energy, so counts and shares are approximate.", "A shell's centre is the mean energy of the middle 80% of its filled states, over all its element's atoms, and its marks are the means around their 10% and 90% points. Its count includes its share of the bonds, so a formally empty shell has one too.", "Energies are from the Fermi level, and states are counted down to −12 eV, or −17 for Nb 4d. A shell may have gaps between its marks, so its centre is a mean and needn't be a level. Weight in a distant band can pull a mark far out, and the centre too.", "Densities of states are of both spins, and are converged to about 5%, except beside narrow peaks and in dips. Those at the Fermi level are averaged over about 0.1 eV, so beside a steep edge they take in its tail.", "The rest of the states lies in shells that aren't named, such as most elements' outer s, or in no orbital, as between the atoms. Most metals' empty p shells aren't projected on, so their neighbours' counts and shares take in part of that weight.", "These states are calculated without spin–orbit coupling, which would split Pt 5d.", "The remaining notes are on the crystal's structure and ground state.", "r²SCAN can give a metal moments that are too large, or that the real one lacks, and can choose the wrong order."], "values": {"filled_shells": {"Nb 4d": {"electrons_per_atom": 4.3, "centre_eV": -3.66, "lower_mark_eV": -6.0, "upper_mark_eV": -1.1}, "Ni 3d": {"electrons_per_atom": 8.8, "centre_eV": -2.04, "lower_mark_eV": -4.2, "upper_mark_eV": -0.7}, "Pt 5d": {"electrons_per_atom": 9.0, "centre_eV": -3.89, "lower_mark_eV": -6.0, "upper_mark_eV": -1.1}}, "states_at_the_fermi_level_per_eV_per_atom": 0.86, "mean_states_per_eV_per_atom_in_ranges_from_the_fermi_level": {"−1.5 to 0 eV": 1.6, "−0.3 to 0 eV": 0.86, "0 to 0.3 eV": 0.93, "0 to 1.5 eV": 0.66}, "shares_at_the_fermi_level_percent": {"Ni 3d": 66, "Pt 5d": 18, "Nb 4d": 5, "the rest": 10}, "states_at_the_fermi_level_per_eV_per_atom_of_its_element": {"Nb 4d": 0.55, "Ni 3d": 0.97, "Pt 5d": 0.47}}, "structure": {"cell": {"a": 5.234, "b": 5.833, "c": 5.885, "alpha": 73.23, "beta": 78.5, "gamma": 63.95}, "sites": [["Nb", "1a", 0, 0, 0], ["Ni", "1d", 0.5, 0, 0], ["Ni", "2i", 0.0934, 0.1619, 0.3273], ["Ni", "2i", 0.258, 0.4974, 0.0017], ["Ni", "2i", 0.3363, 0.675, 0.32], ["Pt", "2i", 0.1593, 0.3467, 0.6821], ["Pt", "2i", 0.4138, 0.8224, 0.6688]], "relaxed_in": "r²SCAN", "starting_structure": "a calculated one from the Alexandria database"}, "ground_state": {"method": "r²SCAN", "program": "our DFT code", "energy_above_hull_meV_per_atom": 84, "magnetic_order": "ferromagnetic"}, "notes_on_the_results": {"notes": ["Within 1.5 eV of the Fermi level the density of states, per eV and atom and averaged over about 0.1 eV, is highest (2.23) at the lower end of that range. Within 1.5 eV of the Fermi level it is lowest (0.49) at +0.95 eV."]}, "run_times": {"this_property": ["Our DFT code, r²SCAN single point with density of states (12 atoms, 392 k-points, 2,184-point k-mesh for the density of states, spin-polarised): 7.8 min on 16 vCPUs (Intel Xeon)."]}}